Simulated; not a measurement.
{"formula": "TaFeRhIr", "space_group": "I-4m2", "property": "magnetic ground state among collinear orders", "method": {"name": "r²SCAN", "program": "dft", "known_error": "On metals of V to Ni other than oxides and halides in our tests, it told rightly whether a magnet has a net moment or is an antiferromagnet in 82 of 96, made strong magnets' net moments 14% too large on average, and gave moments to 13 of 22 that have no magnetic order. Its competing phases and elements may have used any of our builds. Put on one zero, their energies agreed within 0.13 meV per atom in nine of ten, but about one magnetic run in fifty ended in another state."}, "notes": ["The moments are spins alone, and a site's is that within a sphere whose radius is about 0.4 of its atom's shortest bond.", "The values with spin–orbit coupling rest on a further run, with no atom moved and the spins started along c. All the others leave it out.", "r²SCAN puts the magnetic metals Cr, Fe and Co too low in energy beside many of their compounds, so one that has been made can seem unstable, most of all where that element is among its competing phases.", "Plain r²SCAN's moments in the antiferromagnetic metals that we tested were about right where the measured ones are large, but 1 to 2 μB too high where those are about 2 μB or less. Plain r²SCAN also gives moments, small or large, to many metals that have no magnetic order."], "caution": "Some of these results are doubtful; see the notes after them.", "values": {"magnetic_order": "antiferromagnetic", "kind_of_order_is_decided_in_this_method": true, "net_moment_μB_per_formula_unit": 0.0, "site_moments_μB": {"Fe": [3.05, -3.05]}, "with_spin_orbit": {"sizes_of_spin_moments_μB": {"Fe": 3.05}}, "without_it_on_the_same_k_points": {"sizes_of_spin_moments_μB": {"Fe": 3.06}}, "list_of_orders": [{"order": "the ground state's order (spins opposed in all of the Fe–Fe pairs at 3.99 Å, half at 4.61 Å and 5/9 at 7.29 Å)", "energy_meV_per_magnetic_atom": -26}, {"order": "parallel spins", "energy_meV_per_magnetic_atom": 0}, {"order": "spins opposed in all of the Fe–Fe pairs at 3.99 Å, half at 4.61 Å and 4/9 at 7.29 Å", "energy_meV_per_magnetic_atom": 1.9}, {"order": "spins opposed in none of the Fe–Fe pairs at 3.99 Å, all at 4.61 Å and 8/9 at 7.29 Å", "energy_meV_per_magnetic_atom": 33}]}, "structure": {"cell": {"a": 3.989, "c": 7.279}, "sites": [["Ta", "2a", 0, 0, 0], ["Fe", "2b", 0, 0, 0.5], ["Rh", "2c", 0, 0.5, 0.25], ["Ir", "2d", 0, 0.5, 0.75]], "relaxed_in": "r²SCAN", "starting_structure": "a calculated one from the Alexandria database"}, "ground_state": {"method": "r²SCAN", "program": "dft", "energy_above_hull_meV_per_atom": 23}, "notes_on_the_results": {"notes": ["By their coarse meshes of k-points, the list's energies can be several meV off.", "Spins are opposed in all of the Fe–Fe pairs at 3.99 Å and in half at 4.60 Å. The spins form (111) layers 1.3 Å apart, two up and two down.", "This is the lowest state found from six collinear starts. The list's distances and energies, per Fe, are from rougher runs with fewer k-points, on the structure relaxed from parallel spins. With the two compared states relaxed and with the full k-points, this state lies 26 meV per Fe below parallel spins. The list leaves out further states, from +43 up."]}}